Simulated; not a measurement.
{"formula": "Rh7Ir2", "space_group": "P-31m", "property": "plasma frequency and Fermi velocity", "method": {"name": "r²SCAN", "program": "The DFT code and BoltzTraP2 26.3.1", "known_error": "In our tests on 28 metals, its plasma frequencies missed the measured ones by 13% in the median and were mostly too high, most of all in the magnets Fe and FeSn, at 1.7 and 2.6 times the measured."}, "notes": ["The sums over the Fermi surface are at 300 K, without spin–orbit coupling. The plasma frequency is Drude's, unscreened. All electrons are taken to have one mean free path λ, which isn't calculated. Correlations that make electrons heavier are left out."], "caution": "Some of these results are doubtful; see the notes after them.", "values": {"plasma_frequency_eV": 7.87, "rms_fermi_velocity_1e5_m_per_s": 5.38, "resistivity_times_mean_free_path_1e-16_ohm_m2": 4.58, "lowest_plasma_frequency_eV": 7.75, "highest_plasma_frequency_eV": 7.93, "resistivity_times_mean_free_path_along_best_axis_1e-16_ohm_m2": 4.49, "resistivity_times_mean_free_path_along_worst_axis_1e-16_ohm_m2": 4.75}, "structure": {"cell": {"a": 4.665, "c": 6.6}, "sites": [["Rh", "1a", 0, 0, 0], ["Rh", "6k", 0.3353, 0, 0.3327], ["Ir", "2c", "1/3", "2/3", 0]], "relaxed_in": "r²SCAN", "starting_structure": "a calculated one from the Alexandria database"}, "ground_state": {"method": "r²SCAN", "program": "dft", "energy_above_hull_meV_per_atom": 3, "magnetic_order": "none"}, "notes_on_the_results": {"notes": ["The plasma frequency is 7.93 eV in the ab plane and 7.75 along c, with a root mean square of 7.87. On their own k-mesh, these sums have 1.13 states per eV and atom at the Fermi level.", "The resistivity times λ is 4.49 × 10⁻¹⁶ Ω m² in the ab plane and 4.75 along c, with a harmonic mean of 4.58.", "A check of the slopes at some points suggests that the interpolation makes the plasma frequency about 4% too low."]}, "run_times": {"this_property": ["r²SCAN single point with band energies (9 atoms, 384 k-points, bands at 80 k-points): 20 s on 4 vCPUs (AMD EPYC).", "r²SCAN single point with band energies, 25 runs (9 atoms, 384 k-points): from 9 s (bands at 185 k-points) to 26 s (bands at 617 k-points) on 16 vCPUs (AMD EPYC), summing to 7.9 min.", "BoltzTraP2, band interpolation and Boltzmann transport, 4 runs (9 atoms): from 7 s (17 bands, 80 irreducible k-points) to 19 s (18 bands, 1,233 irreducible k-points) on 4 vCPUs (AMD EPYC), summing to 47 s.", "BoltzTraP2, band interpolation and Boltzmann transport, 2 runs (9 atoms, 18 bands): 79 s (3,456 irreducible k-points) and 8.2 min (9,826 irreducible k-points) on 32 vCPUs (AMD EPYC).", "Together these used 7.3 vCPU-hours."]}}